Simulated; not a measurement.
{"formula": "Rb3FeF6", "space_group": "Fm-3m", "property": "relaxed structure and formation energy", "method": {"name": "r²SCAN+U (U = 2.5 eV on Fe)", "program": "dft", "known_error": "On oxides and halides with a U in our tests, it missed measured formation enthalpies by 0.03 eV per atom and volumes by 1% on average. Its competing phases and elements may have used one too. Put on one zero, their energies agreed within 0.13 meV per atom in nine of ten, but about one magnetic run in fifty ended in another state."}, "notes": ["A learned potential took the relaxation's first steps, and DFT finished it. No distortion of lower symmetry was looked for, except any that an order of spins or orbitals brings, so the crystal may be unstable against one.", "The hull is built from a list of measured and predicted phases of these elements, in the same method. Most of those were relaxed by a learned potential and then loosely by DFT, which in a few left the potential's cell as it was.", "The energies of the metals with a U, and of O₂, F₂ and Cl₂, each have a shift that is fitted to measured formation enthalpies.", "In our tests on fluorides of Cr and Co, the method favoured the metal's higher valence by about 0.2 eV per metal atom, which bears on the energy above the hull.", "A label such as Rb1 counts that element's sites, in the structure's order.", "The formation energy is relative to bcc Rb, Fe's fitted energy and F₂'s fitted energy.", "The relaxed crystal is itself among the listed phases, one from the Materials Project.", "Its gap is called direct or indirect in the zone of the magnetic cell, which is twice as large as the crystal's primitive cell and folds its bands.", "In our tests on five chlorides and bromides, the gap in r²SCAN with a U was up to 1.5 eV too narrow. We have tested no fluoride, whose gap may be several eV too narrow.", "r²SCAN+U can choose the wrong magnetic order, or give one to a crystal that really has none."], "caution": "Some of these results are doubtful; see the notes after them.", "structure": {"cell": {"a": 9.096}, "sites": [["Rb", "4a", 0, 0, 0], ["Rb", "8c", 0.25, 0.25, 0.25], ["Fe", "4b", 0.5, 0.5, 0.5], ["F", "24e", 0.2869, 0, 0]], "relaxed_in": "r²SCAN+U (U = 2.5 eV on Fe)", "before_relaxation": {"source": "a calculated one from the Materials Cloud three-dimensional crystals database, as copied in the data set Massive Atomic Diversity", "space_group": "Fm-3m", "cell": {"a": 9.086}, "sites": [["Rb", "4a", 0, 0, 0], ["Rb", "8c", 0.25, 0.25, 0.25], ["Fe", "4b", 0.5, 0.5, 0.5], ["F", "24e", 0.2861, 0, 0]]}}, "values": {"formation_energy_eV_per_atom": -2.905, "energy_above_hull_meV_per_atom": 18, "band_gap_eV": 4.06, "gap_is_direct": true, "least_direct_gap_eV": 4.06, "density_g_per_cm3": 3.76, "volume_Å3_per_atom": 18.81, "magnetic_order": "antiferromagnetic", "kind_of_order_is_decided_in_this_method": false, "net_moment_μB_per_formula_unit": 0.0, "dimensions_of_bonding": 3, "is_polar": false, "nearest_neighbours_Å": {"Fe–F": 1.94, "Rb–F": 2.61}, "neighbours": {"Rb1": "6 F at 2.61 Å [RbF₆ octahedron]", "Rb2": "12 F at 3.23 Å [distorted RbF₁₂ cuboctahedron]", "Fe": "6 F at 1.94 Å [FeF₆ octahedron]", "F": "1 Fe at 1.94 Å and 5 Rb (1 at 2.61 and 4 at 3.23 Å)"}, "shortest_distances_of_other_pairs_Å": {"Rb–Rb": 3.94, "Rb–Fe": 3.94}, "lowest_mixture_of_other_formulas": [{"formula": "Rb2FeF5", "space_group": "Pnma", "share_of_atoms": 0.8, "formation_energy_eV_per_atom": -2.917, "structure_is_from": "the Materials Project"}, {"formula": "RbF", "space_group": "Fm-3m", "share_of_atoms": 0.2, "formation_energy_eV_per_atom": -2.881, "structure_is_from": "the Materials Project"}], "energy_above_that_mixture_meV_per_atom": 6}, "notes_on_the_results": {"notes": ["The lowest orders that were compared lie within 1 meV per magnetic atom of each other, so in this method the crystal would order only below about 10 K, if at all, unless other pairs of spins couple more strongly.", "The crystal lies 18 meV per atom above another structure of this formula, one built by analogy with a form of Na₃FeF₆, in space group P2_1/c. That structure has a formation energy of −2.923 eV per atom and 18.6 Å³ per atom, and is listed with 20 atoms in its primitive cell. On its own mesh of k-points, that structure's gap is 4.0 eV in r²SCAN+U (a full calculation may find another magnetic order, and a gap that differs by about 1 eV).", "The magnetic order is undecided, since the lowest states are too close to rank with confidence.", "The gap depends on the order: in r²SCAN+U and on the same k-points, another state, with a net moment of 5.0 μB per formula unit, has a gap that is 0.16 eV narrower.", "Occupations of the d shells' natural orbitals, out of 1 for each spin, with U = 2.5 eV on Fe: Fe, majority 0.99 × 5 and minority 0.21 × 2, 0.08 × 3."]}, "run_times": {"relaxation_and_ground_state": ["r²SCAN+U single point, 6 runs (spin-polarised): from 7 s (10 atoms, 4×4×4 k-mesh) to 16 s (20 atoms, 32 k-points, light settings) on 4 vCPUs (AMD EPYC), summing to 54 s.", "r²SCAN+U single point (20 atoms, 108 k-points, spin-polarised): 11 s on 16 vCPUs (AMD EPYC).", "r²SCAN+U relaxation (10 atoms, 4×4×4 k-mesh, spin-polarised, 5 steps): 15 s on 4 vCPUs (AMD EPYC).", "r²SCAN+U single point (10 atoms, 4×4×4 k-mesh, light settings): 8 s on 4 vCPUs (AMD EPYC).", "r²SCAN+U single point with band energies, 2 runs (20 atoms, 108 k-points, spin-polarised): 14 s (bands at 24 k-points) and 16 s (bands at 40 k-points) on 16 vCPUs (AMD EPYC).", "Together these used 16 vCPU-minutes."]}}